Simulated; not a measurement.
{"material": "amorphous Zr₅₇Ta₂₇Al₁₆ oxide", "family": "optical oxide films and glasses", "design": {"base": "Zr", "second": "Al", "second_percent": 16, "third": "Ta", "third_percent": 27, "fourth": null, "fourth_percent": 0}, "nominal_atomic_percent": {"Al": 5.24, "O": 67.27, "Ta": 8.84, "Zr": 18.66}, "method": "One cell of this glass, which learned potentials quenched from the melt and DFT then relaxed. One cell's values scatter about the glass's. Springs kept the hot anions from pairing. So fast a quench leaves more disorder than a real glass has, and the composition may really crystallise or unmix. VASP then calculated the cells in r²SCAN+rVV10 at one k-point, without spin. A cell counts as relaxed if no force is over 0.15 eV/Å. A learned potential proposes how the ions follow a strain or a field, and directions in which it slides are pinned. That can leave one cell's modulus a fifth too high. The moduli are Voigt's averages, an upper bound. Neighbours are counted within 1.32 times the cation's usual distance to its three nearest anions, and their means are over the cations. The mean bond length averages each kind of bond's median. The formation energy is from the elements' crystals and molecules, whose runs had their own cutoff and k-meshes, with no correction. The electrons' responses are plain r²SCAN's. The spectrum is of independent electrons on a finer mesh, with the empty bands raised by HSE06's shift. Tauc's line is fitted where α is 30,000 to 200,000 per cm, and no gap is given where it ends well below the cells' lowest transitions. The index is at 633 nm, from ε∞ in a finite field, with that spectrum's dispersion.", "check_against_measurements": {"summary": "Against measurements on dense films and bulk glasses of oxides and oxynitrides, this method's mean error, and its root-mean-square error in a change, were: density 1% low and 5% (45 cases); Young's modulus 18% low and 21% (29 cases); index 1% high and 3% (34 cases); dielectric constant κ 3% low and 37% (76 cases); Tauc gap 13% low and 23% (31 cases, and 1 with no value). Over amorphous materials of all sorts, they were 1% high and 2% for 50 bond lengths, and 1% high and 13% for 53 coordination numbers. No formation energy or thermal conductivity was compared.", "properties": {"density": {"bar": "met", "least_change_taken_as_resolved": "12%"}, "Young's modulus": {"bar": "missed, with an error in a change of 21% (23% among films), against a bar of 11% and 64% for predicting no change", "least_change_taken_as_resolved": "26%"}, "refractive index": {"bar": "missed, with an error in a change of 4.1% among films, against a bar of 3.5% and 19% for predicting no change", "least_change_taken_as_resolved": "7%"}, "dielectric constant κ": {"bar": "missed, with an error in a change of 37% (45% among films), against a bar of 15% and 90% for predicting no change", "least_change_taken_as_resolved": "57%"}, "Tauc gap": {"bar": "missed, with an error in a change of 23%, against a bar of 9% and 39% for predicting no change", "least_change_taken_as_resolved": "26%"}, "mean bond length": {"bar": "missed, with an error in a change of 2.7% among films, against a bar of 2% and 22% for predicting no change", "least_change_taken_as_resolved": "4%"}, "mean coordination number": {"bar": "missed, with an error in a change of 13% (15% among films), against a bar of 10% and 69% for predicting no change", "least_change_taken_as_resolved": "17%"}}}, "known_limit": "In the comparison with measurements, five of nine films with much La or Zr had a calculated κ of 1.6 to 1.8 times the measured one, though two of LaLuO₃ had a third too little. So a rise in κ that comes from adding either may not be real.", "atoms_in_the_cell": {"Al": 6, "O": 67, "Ta": 8, "Zr": 19}, "density_g_per_cm3": 5.437, "youngs_modulus_gpa": 114.682, "mean_coordination": 5.788, "mean_bond_length_angstrom": 2.038, "formation_energy_ev_per_atom": -3.406, "static_dielectric_constant": 16.728, "refractive_index": 2.024, "tauc_gap_ev": 5.152, "bulk_modulus_gpa": 95.631, "shear_modulus_gpa": 44.104, "electronic_dielectric_constant": 3.962, "hse06_gap_between_levels_at_gamma_ev": 5.153, "failures": [], "structure_from_the_learned_potential": {"cubic_cell_side_angstrom": 11.055, "positions_angstrom": {"Al": [[3.389, 5.789, 0.498], [9.243, 4.374, 1.337], [7.77, 0.605, 7.257], [9.814, 1.762, 0.769], [5.911, 8.641, 10.739], [4.588, 3.704, 2.938]], "O": [[2.038, 3.942, 8.858], [3.839, 1.144, 5.451], [8.882, 1.973, 7.284], [6.236, 10.569, 3.587], [4.186, 6.349, 10.065], [8.735, 3.899, 10.726], [0.165, 0.822, 7.445], [7.134, 9.89, 0.075], [0.504, 3.118, 4.217], [10.305, 9.197, 4.66], [2.934, 0.633, 8.181], [6.089, 4.585, 3.685], [10.995, 0.622, 1.423], [1.543, 2.818, 6.532], [0.864, 6.753, 10.144], [6.282, 0.809, 6.352], [5.05, 0.439, 9.932], [9.829, 4.591, 3.061], [5.979, 8.337, 9.033], [1.74, 9.318, 10.627], [2.157, 4.584, 0.338], [7.31, 8.698, 5.416], [9.674, 7.609, 2.571], [4.558, 5.135, 1.715], [10.363, 5.61, 0.651], [4.088, 9.019, 3.077], [2.32, 6.949, 7.873], [6.374, 3.644, 6.117], [3.261, 9.127, 8.515], [0.142, 8.964, 8.11], [8.77, 10.255, 6.775], [5.263, 6.933, 4.169], [1.979, 1.423, 10.416], [0.044, 3.022, 0.71], [4.328, 9.181, 0.186], [6.108, 6.932, 7.026], [7.886, 5.879, 5.17], [2.924, 0.008, 1.172], [6.973, 2.165, 9.009], [7.616, 2.127, 4.424], [9.974, 8.55, 0.255], [4.132, 3.607, 4.778], [1.616, 0.851, 3.352], [9.591, 4.053, 5.631], [10.448, 0.658, 4.911], [1.722, 10.043, 5.854], [4.831, 9.228, 5.962], [5.46, 2.099, 3.209], [8.847, 10.55, 2.424], [7.222, 8.055, 3.064], [2.614, 7.288, 1.157], [7.246, 10.571, 8.579], [2.947, 2.98, 2.561], [10.691, 3.002, 9.05], [0.022, 5.425, 7.624], [8.895, 7.447, 7.32], [1.125, 9.146, 2.332], [8.766, 2.51, 2.006], [8.427, 4.642, 8.107], [6.589, 1.344, 0.876], [1.9, 5.095, 5.185], [0.97, 6.118, 2.776], [6.68, 7.421, 0.67], [4.117, 5.386, 7.076], [7.766, 5.122, 2.04], [10.422, 6.472, 5.188], [8.921, 1.258, 10.384]], "Ta": [[1.469, 8.212, 9.102], [6.885, 0.636, 10.214], [2.959, 9.14, 1.625], [5.67, 2.157, 5.201], [9.4, 5.66, 6.871], [0.304, 5.144, 4.126], [5.698, 8.93, 4.288], [8.704, 2.994, 9.112]], "Zr": [[5.61, 5.501, 5.66], [4.427, 7.125, 8.304], [1.448, 2.009, 8.523], [7.311, 1.015, 2.662], [0.533, 4.574, 10.366], [2.093, 5.027, 7.156], [10.992, 10.646, 3.19], [6.216, 6.277, 2.313], [3.247, 10.787, 10.087], [8.406, 8.808, 1.336], [1.73, 1.756, 1.402], [0.278, 7.336, 1.184], [3.393, 10.524, 6.589], [2.409, 2.433, 4.52], [7.341, 8.699, 7.462], [10.765, 10.123, 6.472], [8.102, 4.095, 4.021], [8.921, 7.752, 4.418], [10.56, 2.261, 6.021]]}}, "structure_relaxed_by_dft": {"cubic_cell_side_angstrom": 11.047, "positions_angstrom": {"Al": [[3.391, 5.773, 0.503], [9.265, 4.421, 1.302], [7.749, 0.615, 7.269], [9.777, 1.776, 0.811], [5.899, 8.643, 10.732], [4.599, 3.708, 2.935]], "O": [[2.036, 3.944, 8.829], [3.818, 1.171, 5.453], [8.858, 1.987, 7.295], [6.213, 10.572, 3.654], [4.146, 6.366, 10.051], [8.683, 3.928, 10.729], [0.126, 0.818, 7.459], [7.111, 9.898, 0.09], [0.461, 3.09, 4.208], [10.302, 9.184, 4.676], [2.887, 0.614, 8.196], [6.119, 4.56, 3.67], [10.979, 0.658, 1.458], [1.524, 2.789, 6.54], [0.921, 6.71, 10.119], [6.238, 0.788, 6.395], [5.029, 0.452, 9.932], [9.858, 4.6, 3.015], [5.987, 8.323, 9.03], [1.745, 9.275, 10.636], [2.19, 4.524, 0.354], [7.316, 8.684, 5.417], [9.678, 7.622, 2.55], [4.57, 5.128, 1.716], [10.369, 5.645, 0.612], [4.113, 8.993, 3.07], [2.326, 6.945, 7.803], [6.382, 3.609, 6.139], [3.271, 9.111, 8.52], [0.139, 8.939, 8.124], [8.749, 10.262, 6.772], [5.281, 6.902, 4.179], [1.954, 1.454, 10.429], [11.031, 3.067, 0.748], [4.328, 9.198, 0.192], [6.128, 6.914, 7.016], [7.907, 5.858, 5.136], [2.896, 0.022, 1.185], [6.948, 2.184, 9.011], [7.601, 2.084, 4.429], [9.968, 8.553, 0.213], [4.173, 3.619, 4.786], [1.615, 0.879, 3.379], [9.534, 4.015, 5.584], [10.407, 0.645, 4.92], [1.714, 10.081, 5.851], [4.817, 9.197, 5.986], [5.45, 2.098, 3.21], [8.835, 10.54, 2.421], [7.215, 8.065, 3.066], [2.641, 7.282, 1.155], [7.254, 10.569, 8.602], [2.948, 3.01, 2.587], [10.67, 3.029, 9.068], [0.025, 5.386, 7.523], [8.923, 7.451, 7.204], [1.126, 9.143, 2.337], [8.721, 2.526, 2.058], [8.416, 4.666, 8.094], [6.561, 1.353, 0.893], [1.949, 4.956, 5.117], [1.009, 6.096, 2.723], [6.669, 7.429, 0.676], [4.122, 5.371, 7.057], [7.792, 5.152, 2.026], [10.446, 6.445, 5.133], [8.895, 1.281, 10.406]], "Ta": [[1.501, 8.189, 9.078], [6.875, 0.648, 10.221], [2.962, 9.135, 1.628], [5.666, 2.138, 5.204], [9.371, 5.631, 6.801], [0.331, 5.13, 4.074], [5.694, 8.9, 4.31], [8.675, 3.022, 9.112]], "Zr": [[5.635, 5.457, 5.666], [4.437, 7.115, 8.278], [1.415, 2.001, 8.535], [7.284, 0.978, 2.673], [0.567, 4.575, 10.367], [2.094, 5.003, 7.12], [11.005, 10.652, 3.215], [6.224, 6.277, 2.317], [3.231, 10.793, 10.104], [8.403, 8.805, 1.322], [1.719, 1.792, 1.425], [0.281, 7.371, 1.158], [3.397, 10.538, 6.588], [2.404, 2.492, 4.547], [7.353, 8.692, 7.459], [10.749, 10.097, 6.499], [8.127, 4.035, 3.942], [8.92, 7.744, 4.413], [10.532, 2.249, 6.009]]}}, "run_times": ["melt and quench on the learned potential PET-MAD-S 1.6 (with VASP's single points, to correct its pressure), 6 runs (98 to 101 atoms): 7,807 to 10,423 s each on 4 vCPUs (AMD EPYC).", "r²SCAN+rVV10 relaxation in VASP, 6 runs (98 to 101 atoms): 371 to 1,185 s each on 16 vCPUs (AMD EPYC, Intel Xeon).", "r²SCAN response to a field in VASP, 4 runs (98 to 101 atoms): 859 to 3,890 s each on 16 vCPUs (AMD EPYC, Intel Xeon).", "r²SCAN+rVV10 force constants in VASP, 4 runs (98 to 101 atoms): 457 to 777 s each on 16 vCPUs (AMD EPYC, Intel Xeon).", "r²SCAN+rVV10 elastic constants in VASP, 6 runs (98 to 101 atoms): 663 to 2,618 s each on 16 vCPUs (AMD EPYC, Intel Xeon).", "HSE06 levels in VASP, 4 runs (98 to 101 atoms): 157 to 268 s each on 16 vCPUs (AMD EPYC, Intel Xeon).", "r²SCAN optical spectrum in VASP, 4 runs (98 to 101 atoms): 531 to 843 s each on 16 vCPUs (AMD EPYC, Intel Xeon)."]}